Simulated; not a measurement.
{"formula": "Ni5Ir", "space_group": "C2/m", "property": "magnetic ground state among collinear orders", "method": {"name": "r²SCAN", "program": "dft", "known_error": "On metals of V to Ni other than oxides and halides in our tests, it told rightly whether a magnet has a net moment or is an antiferromagnet in 82 of 96, made strong magnets' net moments 14% too large on average, and gave moments to 13 of 22 that have no magnetic order. Its competing phases and elements may have used one too. Put on one zero, their energies agreed within 0.13 meV per atom in nine of ten, but about one magnetic run in fifty ended in another state."}, "notes": ["The moments are spins alone, and a site's is that within a sphere whose radius is about 0.4 of its atom's shortest bond.", "A label such as Ni1 counts that element's sites, in the structure's order.", "The values with spin–orbit coupling rest on a further run, with no atom moved and the spins started along c. All the others leave it out.", "Moments that are too large can reverse the polarisation's sign, as they do in iron.", "In our tests r²SCAN made most magnetic metals' net moments too large, a few by over half. A weak moment can be several times too large, and even a large one may not be real.", "The magnetic orders were compared without spin–orbit coupling, which is strong on Ir, and can change which is lowest."], "caution": "Some of these results are doubtful; see the notes after them.", "structure": {"cell": {"a": 7.957, "b": 3.57, "c": 5.031, "beta": 108.52}, "sites": [["Ni", "2a", 0, 0, 0], ["Ni", "4i", 0.3329, 0, 0.1612], ["Ni", "4i", 0.3339, 0, 0.6713], ["Ir", "2c", 0, 0, 0.5]], "relaxed_in": "r²SCAN", "starting_structure": "a calculated one from the Alexandria database"}, "values": {"magnetic_order": "ferromagnetic", "kind_of_order_is_decided_in_this_method": true, "net_moment_μB_per_formula_unit": 4.84, "magnetisation_T": 0.83, "site_moments_μB": {"Ni1": 0.91, "Ni2": 0.85, "Ni3": 0.85, "Ir": 0.83}, "spin_polarisation_at_fermi_level_percent": -71, "with_spin_orbit": {"sizes_of_spin_moments_μB": {"Ni": 0.86, "Ir": 0.79}, "net_spin_moment_μB_per_formula_unit": 4.77}, "without_it_on_the_same_k_points": {"sizes_of_spin_moments_μB": {"Ni": 0.89, "Ir": 0.85}, "net_spin_moment_μB_per_formula_unit": 4.95}, "list_of_orders": [{"order": "parallel spins", "energy_meV_per_magnetic_atom": 0}, {"order": "spins opposed in all of the Ni2–Ni2 pairs at 2.49 Å, none of the Ni1–Ni3 pairs at 2.51 Å and 1/3 of the Ir–Ni3 pairs at 2.53 Å (0.5 to 0.8 μB on Ni and 0.5 μB on Ir)", "energy_meV_per_magnetic_atom": 55}, {"order": "spins opposed in all of the Ni2–Ni2 pairs at 2.49 Å and none of the Ni1–Ni3 pairs at 2.51 Å (0.2 to 0.8 μB on Ni and no moment on Ir)", "energy_meV_per_magnetic_atom": 59}]}, "ground_state": {"method": "r²SCAN", "program": "dft", "energy_above_hull_meV_per_atom": 15}, "notes_on_the_results": {"notes": ["By their coarse meshes of k-points, the list's energies can be several meV off.", "The polarisation is averaged over about 0.1 eV, and is negative since it favours the minority spin.", "This is the lowest state found from 25 collinear starts. The list's distances and energies, per Ni or Ir atom, are from rougher runs with fewer k-points, on the structure relaxed from parallel spins. With the two compared states relaxed and with the full k-points, the best other state lies 54 meV per Ni or Ir atom higher. The list leaves out further states, from +60 up."]}}